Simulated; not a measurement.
{"material": "amorphous SiO₂/largely crystalline HfO₂ with an oxide layer of Sm, at 10.9×10¹⁴ cations/cm²", "family": "thinner and thicker dipole layers between amorphous silica and largely crystalline hafnia", "design": {"dopant": "Sm", "codopant": null, "share": 50, "cations": 12}, "added_cations_1e14_per_cm2": {"Sm": 10.88}, "method": "Learned potentials made this structure. NEP89 quenched the two films, and PET-MAD relaxed them, and then, with every mass set to 25 u, melted the middle of the stack at 5000 K, held it at 3200 K for 4.5 ps, cooled it to 1400 K in 9 ps and then to 100 K, and relaxed it. r²SCAN in our DFT code at 500 eV (PAW, Γ point, dipole correction) then relaxed it for up to 12 steps, towards 0.12 eV/Å. Atoms tagged 0 stayed where the potentials put them, and those tagged 2 moved as one body. The undoped stacks' and crystalline oxides' values were calculated beforehand in our DFT code, with the same PAW files. A threshold shift is the vacuum step of a blank, which is the same stack with a layer of HfO₂, less this stack's. The learned potential is poor for open 4f shells, so it melted Y in place of Sm, and only the DFT relaxation tells the two apart. There Sm is trivalent, with its 4f electrons held in the core, so their levels are left out of the gap. The blank's layer has as many cations as this one. What HSE06 adds to the blank is taken from a blank with eight. No cell was tested for whether bonds still join the silica to the hafnia.", "check_against_measurements": "At this dose the method failed its check. With La, Al and Y, mean shifts from the blank were 0.37 V off, where predicting no shift gives 0.29, though the three came out in the measured order. From the stack with no layer, which wasn't the check's zero, they were 0.20 V off. The measured values were interpolated or scaled from other doses, and the other elements and quantities are unchecked at this one. No measured shift was compared for Sm.", "limits": "There is no silicon channel, gate metal or fixed charge, and the layer was put at the interface by hand. The potentials have no explicit long-range electrostatics. PET-MAD's energies favour large dipoles more than r²SCAN's do, so it probably exaggerates differences between layers. The slab's free faces can set its gap. The melt's height is fixed by an assumed volume for each oxide, which the added thickness mostly repeats.", "note": "This is one small glass. Its step scatters from glass to glass by 0.6 to 1.2 V, depending on the layer, so only the mean of many is a prediction. A state's shares are as our DFT code divides it among the atoms, and another division would give other shares.", "caution": "Some of these results are doubtful; see the notes after them.", "zero_of_the_shifts": "The blank only adds HfO₂ to HfO₂, which should shift nothing, yet its vacuum step lies 0.41 ± 0.05 V from that of the stack with no layer, for an unknown cause. So the zero of these shifts is unsure by about that much, and those from the blank were mostly more negative than the measured ones.", "threshold_shift_of_all_cells_V": {"mean": -0.687, "standard_error": 0.083, "cells": 125, "mean_from_the_stack_with_no_layer": -0.275}, "r2SCAN": {"vacuum_step_hafnia_less_silica_eV": -1.363, "slab_gap_eV": 4.086, "highest_filled_state_shares": {"O": 0.95, "Si": 0.02, "Hf": 0.0, "Sm": 0.03}, "lowest_empty_state_shares": {"O": 0.39, "Si": 0.0, "Hf": 0.61, "Sm": 0.0}, "threshold_shift_V": -0.466, "largest_force_left_eV_per_angstrom": 0.084, "dopants": {"Sm": {"effective_coordination_number": 5.67, "oxygen_bond_angstrom": 2.332, "share_of_its_oxygens_on_Si": 0.54, "share_of_its_oxygens_on_Hf": 0.56}}, "Si_O_Si_bridges": 36, "oxygens_on_one_Si": 24, "O_O_bonds": 0}, "structure_from_the_learned_potentials": {"cell_angstrom": [10.5, 10.5, 31.0], "elements": "O Si O O O O Si O O O Si O O O Si O O Si O Si O Si O O O Si O Si Si O Si Si O O O O Si O O O O O Si O O O O O Si Si Si Si O O O O O O O O Si O O Si Si Si O O Si O Si O O Hf O Hf Hf Hf Hf O Hf O Hf Hf O O Hf O Hf O Hf O Hf O O Hf O O O Hf O Hf O O O O O O O O O O Hf O O O O O O O O O O O Hf Hf Hf O Hf O O Hf O O O O Hf O Hf O Hf O O O Sm O O O O Sm O O Sm O Sm Sm O Sm O Sm O Sm O Sm Sm O O Sm O O Sm O O O", "tags": "010100001001101001000101011101000010001111011110110101011011111010010011112211221221121212112222111112212221122121222111122212211112121112222121111111111111111111111111111111", "positions_angstrom": [[2.121, 7.28, 5.461], [6.483, 8.534, 10.166], [10.264, 1.556, 8.196], [2.655, 5.785, 15.988], [2.691, 8.242, 7.95], [8.355, 8.876, 7.015], [4.831, 10.38, 6.345], [0.05, 10.174, 6.235], [9.034, 4.482, 12.323], [6.27, 8.581, 8.583], [0.687, 0.964, 6.972], [2.674, 9.283, 11.831], [1.096, 1.464, 12.455], [10.127, 7.461, 5.832], [3.346, 10.173, 16.418], [0.096, 8.623, 8.248], [5.405, 4.219, 6.611], [6.128, 5.558, 10.241], [1.073, 3.748, 7.801], [0.381, 2.865, 8.955], [3.674, 9.359, 5.766], [8.497, 3.612, 11.04], [3.021, 3.514, 5.938], [3.904, 9.944, 14.923], [0.8, 4.905, 5.477], [5.472, 5.916, 13.051], [5.616, 7.477, 13.139], [7.781, 9.946, 16.811], [0.868, 6.426, 6.045], [5.126, 5.303, 11.529], [1.425, 3.586, 6.225], [3.498, 0.993, 8.567], [4.831, 1.484, 5.87], [4.603, 10.494, 7.937], [7.547, 9.564, 10.721], [6.742, 6.724, 6.854], [9.913, 8.779, 6.786], [4.023, 2.496, 8.169], [3.521, 0.595, 10.123], [8.605, 3.563, 17.591], [1.52, 7.153, 12.966], [5.45, 1.942, 14.509], [6.857, 8.356, 7.097], [6.867, 6.969, 10.483], [4.098, 0.842, 17.352], [7.88, 2.215, 11.636], [7.214, 4.354, 10.323], [1.055, 6.288, 7.663], [8.425, 5.26, 13.627], [9.922, 3.202, 18.457], [1.317, 7.613, 8.553], [1.418, 8.198, 11.728], [0.813, 2.128, 5.822], [6.515, 4.265, 16.387], [2.126, 0.716, 7.715], [3.409, 2.593, 12.163], [0.087, 9.082, 12.096], [6.137, 9.443, 6.101], [1.558, 2.527, 10.031], [1.419, 7.541, 10.191], [4.005, 9.978, 11.214], [9.637, 3.441, 9.872], [1.351, 4.164, 12.151], [5.452, 5.758, 7.224], [1.805, 2.716, 11.663], [3.242, 7.932, 6.433], [4.287, 6.706, 6.617], [4.964, 8.821, 10.677], [4.372, 2.923, 6.626], [5.309, 5.519, 8.831], [8.06, 4.728, 16.554], [6.808, 5.01, 13.426], [2.36, 9.816, 19.877], [2.44, 2.498, 16.876], [2.517, 3.378, 23.518], [4.268, 4.792, 24.004], [2.223, 7.074, 17.412], [9.473, 3.112, 21.492], [4.267, 10.039, 24.017], [6.022, 5.904, 23.724], [4.269, 5.793, 20.166], [9.516, 3.374, 23.522], [0.767, 4.79, 24.004], [2.557, 8.477, 21.381], [6.044, 1.858, 19.547], [2.517, 0.652, 23.721], [4.679, 5.335, 16.196], [4.266, 8.665, 25.489], [0.836, 0.59, 20.194], [7.763, 3.417, 25.477], [5.827, 8.553, 21.362], [3.429, 8.812, 17.302], [9.518, 2.123, 25.106], [2.517, 8.626, 23.534], [4.264, 3.42, 25.475], [0.768, 10.038, 24.017], [4.254, 6.224, 18.068], [9.309, 7.0, 20.156], [7.763, 9.384, 21.668], [0.854, 5.878, 20.257], [4.228, 7.257, 21.605], [7.769, 4.79, 24.007], [0.767, 6.224, 25.535], [2.267, 1.934, 19.571], [4.268, 0.981, 25.534], [6.014, 3.38, 23.52], [6.015, 8.627, 23.534], [0.711, 4.542, 21.887], [7.86, 4.521, 21.759], [0.768, 0.98, 25.536], [0.77, 3.418, 25.475], [0.605, 6.27, 18.295], [2.518, 7.371, 25.113], [4.25, 4.541, 21.876], [7.773, 6.224, 25.538], [9.517, 0.647, 23.726], [6.02, 0.652, 23.724], [0.758, 9.849, 21.894], [1.985, 0.564, 16.137], [5.712, 9.638, 19.686], [0.846, 7.325, 21.676], [9.519, 5.902, 23.72], [9.516, 8.623, 23.533], [4.267, 6.225, 25.533], [6.001, 3.054, 21.278], [7.766, 10.037, 24.019], [6.018, 2.128, 25.105], [2.52, 7.15, 19.737], [2.514, 3.177, 21.375], [7.856, 1.928, 21.423], [9.738, 1.851, 19.382], [2.518, 2.128, 25.103], [4.234, 9.79, 21.866], [2.516, 5.904, 23.719], [2.509, 4.636, 19.98], [4.15, 3.472, 17.097], [9.664, 8.54, 21.398], [7.768, 0.979, 25.539], [9.519, 7.37, 25.113], [0.768, 8.665, 25.489], [6.019, 7.373, 25.115], [5.829, 4.459, 19.849], [7.763, 8.664, 25.491], [0.804, 7.964, 16.319], [5.901, 2.081, 16.65], [4.352, 5.21, 14.019], [4.802, 0.276, 12.408], [9.081, 9.322, 16.116], [8.212, 6.09, 17.448], [9.629, 7.866, 17.82], [0.732, 3.24, 17.578], [6.155, 7.064, 19.946], [5.585, 2.552, 12.551], [2.338, 3.008, 14.997], [5.984, 9.404, 13.967], [7.702, 0.44, 19.653], [9.875, 9.67, 19.696], [7.724, 5.533, 19.704], [7.78, 0.953, 17.39], [2.816, 1.142, 13.838], [4.217, 2.063, 21.477], [2.12, 5.158, 13.824], [7.696, 8.98, 18.161], [8.994, 0.135, 11.808], [4.162, 0.688, 19.77], [6.328, 9.772, 16.124], [8.904, 6.762, 13.766], [9.994, 8.456, 14.256], [9.817, 4.296, 19.72], [0.721, 1.996, 21.648], [5.62, 8.087, 17.798], [5.708, 6.963, 16.001], [8.2, 9.844, 13.566], [8.798, 4.596, 15.108]]}, "structure_after_r2SCAN": {"cell_angstrom": [10.5, 10.5, 31.0], "elements": "O Si O O O O Si O O O Si O O O Si O O Si O Si O Si O O O Si O Si Si O Si Si O O O O Si O O O O O Si O O O O O Si Si Si Si O O O O O O O O Si O O Si Si Si O O Si O Si O O Hf O Hf Hf Hf Hf O Hf O Hf Hf O O Hf O Hf O Hf O Hf O O Hf O O O Hf O Hf O O O O O O O O O O Hf O O O O O O O O O O O Hf Hf Hf O Hf O O Hf O O O O Hf O Hf O Hf O O O Sm O O O O Sm O O Sm O Sm Sm O Sm O Sm O Sm O Sm Sm O O Sm O O Sm O O O", "tags": "010100001001101001000101011101000010001111011110110101011011111010010011112211221221121212112222111112212221122121222111122212211112121112222121111111111111111111111111111111", "positions_angstrom": [[2.121, 7.28, 5.461], [6.371, 8.504, 10.175], [10.264, 1.556, 8.196], [2.584, 5.617, 15.885], [2.691, 8.242, 7.95], [8.355, 8.876, 7.015], [4.831, 10.38, 6.345], [0.05, 10.174, 6.235], [8.994, 4.572, 12.246], [6.27, 8.581, 8.583], [0.687, 0.964, 6.972], [2.607, 9.283, 11.838], [0.906, 1.374, 12.284], [10.127, 7.461, 5.832], [3.251, 9.988, 16.296], [0.096, 8.623, 8.248], [5.405, 4.219, 6.611], [6.145, 5.54, 10.206], [1.073, 3.748, 7.801], [0.381, 2.865, 8.955], [3.674, 9.359, 5.766], [8.495, 3.664, 10.982], [3.021, 3.514, 5.938], [3.864, 9.734, 14.834], [0.8, 4.905, 5.477], [5.396, 5.8, 12.98], [5.46, 7.359, 12.972], [7.811, 9.935, 16.669], [0.868, 6.426, 6.045], [5.139, 5.142, 11.453], [1.425, 3.586, 6.225], [3.498, 0.993, 8.567], [4.831, 1.484, 5.87], [4.603, 10.494, 7.937], [7.299, 9.582, 10.872], [6.742, 6.724, 6.854], [9.913, 8.779, 6.786], [4.023, 2.496, 8.169], [3.459, 0.555, 10.1], [8.496, 3.573, 17.548], [1.447, 7.129, 12.908], [5.287, 1.849, 14.394], [6.857, 8.356, 7.097], [6.824, 6.965, 10.501], [3.973, 0.693, 17.204], [7.838, 2.299, 11.572], [7.29, 4.41, 10.171], [1.055, 6.288, 7.663], [8.348, 5.257, 13.567], [9.838, 3.062, 18.326], [1.317, 7.613, 8.553], [1.388, 8.162, 11.663], [0.813, 2.128, 5.822], [6.446, 4.164, 16.237], [2.126, 0.716, 7.715], [3.24, 2.566, 12.108], [0.042, 9.023, 11.92], [6.137, 9.443, 6.101], [1.585, 2.457, 9.944], [1.459, 7.48, 10.165], [3.938, 9.911, 11.145], [9.666, 3.451, 9.865], [1.118, 4.067, 11.993], [5.452, 5.758, 7.224], [1.669, 2.639, 11.574], [3.242, 7.932, 6.433], [4.287, 6.706, 6.617], [4.797, 8.7, 10.572], [4.372, 2.923, 6.626], [5.309, 5.519, 8.831], [7.973, 4.666, 16.409], [6.748, 4.942, 13.383], [2.212, 9.642, 19.742], [2.335, 2.313, 16.749], [2.429, 3.208, 23.38], [4.18, 4.622, 23.865], [2.19, 6.896, 17.314], [9.392, 2.959, 21.37], [4.179, 9.869, 23.879], [5.934, 5.734, 23.585], [4.189, 5.643, 20.031], [9.428, 3.204, 23.384], [0.679, 4.62, 23.865], [2.47, 8.317, 21.25], [5.972, 1.754, 19.408], [2.429, 0.482, 23.583], [4.583, 5.161, 16.063], [4.178, 8.495, 25.351], [0.731, 0.445, 20.077], [7.675, 3.247, 25.338], [5.746, 8.374, 21.235], [3.37, 8.669, 17.232], [9.43, 1.953, 24.967], [2.428, 8.456, 23.395], [4.176, 3.25, 25.336], [0.68, 9.868, 23.879], [4.21, 6.058, 17.929], [9.27, 6.83, 20.038], [7.689, 9.195, 21.559], [0.779, 5.723, 20.12], [4.132, 7.097, 21.474], [7.681, 4.62, 23.869], [0.679, 6.054, 25.396], [2.123, 1.808, 19.432], [4.18, 0.811, 25.396], [5.926, 3.21, 23.381], [5.927, 8.457, 23.396], [0.637, 4.389, 21.755], [7.775, 4.366, 21.627], [0.68, 0.81, 25.397], [0.682, 3.248, 25.336], [0.563, 6.054, 18.136], [2.43, 7.201, 24.975], [4.163, 4.395, 21.745], [7.685, 6.054, 25.399], [9.429, 0.477, 23.588], [5.931, 0.482, 23.585], [0.662, 9.693, 21.771], [1.878, 0.357, 16.013], [5.671, 9.459, 19.575], [0.78, 7.164, 21.555], [9.431, 5.732, 23.581], [9.427, 8.453, 23.394], [4.179, 6.055, 25.395], [5.903, 2.911, 21.154], [7.678, 9.867, 23.881], [5.93, 1.958, 24.966], [2.437, 6.998, 19.597], [2.413, 3.031, 21.236], [7.765, 1.796, 21.351], [9.65, 1.718, 19.258], [2.43, 1.958, 24.965], [4.143, 9.623, 21.723], [2.428, 5.734, 23.58], [2.436, 4.485, 19.844], [4.022, 3.323, 16.983], [9.594, 8.362, 21.282], [7.68, 0.809, 25.401], [9.431, 7.2, 24.975], [0.68, 8.495, 25.351], [5.931, 7.203, 24.976], [5.697, 4.288, 19.708], [7.675, 8.494, 25.352], [0.844, 7.859, 16.204], [5.848, 1.92, 16.552], [4.288, 5.003, 13.884], [4.746, 0.222, 12.3], [9.148, 9.35, 16.032], [8.067, 6.077, 17.221], [9.623, 7.792, 17.713], [0.592, 3.047, 17.378], [6.081, 6.899, 19.837], [5.49, 2.61, 12.435], [2.2, 2.84, 14.891], [6.031, 9.329, 13.76], [7.647, 0.28, 19.561], [9.811, 9.495, 19.582], [7.658, 5.323, 19.486], [7.842, 0.923, 17.271], [2.727, 0.935, 13.697], [4.117, 1.928, 21.357], [1.986, 5.019, 13.711], [7.66, 8.939, 17.989], [9.034, 0.225, 11.694], [4.065, 0.514, 19.617], [6.36, 9.779, 15.969], [8.726, 6.779, 13.763], [10.046, 8.436, 14.156], [9.814, 4.129, 19.607], [0.629, 1.834, 21.546], [5.621, 7.94, 17.6], [5.567, 6.802, 15.74], [8.292, 9.928, 13.523], [8.768, 4.513, 14.997]]}, "notes_on_the_results": {"known_limit": "Where our DFT code holds a lanthanide's 4f shell in the core, it uses pslibrary's PAW files with an added f projector. That projector was set by agreement with VASP, so a repeat in VASP isn't wholly independent. "}, "run_times": ["melt and quench of 2 cells with the learned potential PET-MAD, 64 runs (174 atoms): 2,109 to 6,602 s each on 4 vCPUs (AMD EPYC, Intel Xeon).", "r²SCAN relaxation in our DFT code, 126 runs (174 atoms): 210 to 1,578 s each on 16 vCPUs (AMD EPYC, Intel Xeon).", "HSE06 single point in our DFT code, 4 runs (174 atoms): 785 to 1,140 s each on 16 vCPUs (AMD EPYC, Intel Xeon)."]}